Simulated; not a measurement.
{"material": "amorphous SiO₂/largely crystalline HfO₂ with an oxide layer of Po, at 10.9×10¹⁴ cations/cm²", "family": "thinner and thicker dipole layers between amorphous silica and largely crystalline hafnia", "design": {"dopant": "Po", "codopant": null, "share": 50, "cations": 12}, "added_cations_1e14_per_cm2": {"Po": 10.88}, "method": "Learned potentials made this structure. NEP89 quenched the two films, and PET-MAD relaxed them, and then, with every mass set to 25 u, melted the middle of the stack at 5000 K, held it at 3200 K for 4.5 ps, cooled it to 1400 K in 9 ps and then to 100 K, and relaxed it. r²SCAN at 500 eV (PAW, Γ point, dipole correction) then relaxed it for up to 12 steps, towards 0.12 eV/Å. Atoms tagged 0 stayed where the potentials put them, and those tagged 2 moved as one body. The undoped stacks' and crystalline oxides' values were calculated beforehand in the DFT code, with the same PAW files. A threshold shift is the vacuum step of a blank, which is the same stack with a layer of HfO₂, less this stack's. The blank's layer has as many cations as this one. What HSE06 adds to the blank is taken from a blank with eight. No cell was tested for whether bonds still join the silica to the hafnia.", "check_against_measurements": "At this dose the method failed its check. With La, Al and Y, mean shifts from the blank were 0.37 V off, where predicting no shift gives 0.29, though the three came out in the measured order. From the stack with no layer, which wasn't the check's zero, they were 0.20 V off. The measured values were interpolated or scaled from other doses, and the other elements and quantities are unchecked at this one. No measured shift was compared for Po.", "limits": "There is no silicon channel, gate metal or fixed charge, and the layer was put at the interface by hand. The potentials have no explicit long-range electrostatics. PET-MAD's energies favour large dipoles more than r²SCAN's do, so it probably exaggerates differences between layers. The slab's free faces can set its gap. The melt's height is fixed by an assumed volume for each oxide, which the added thickness mostly repeats.", "note": "This is one small glass. Its step scatters from glass to glass by 0.6 to 1.2 V, depending on the layer, so only the mean of many is a prediction. A state's shares are as the DFT code divides it among the atoms, and another division would give other shares.", "zero_of_the_shifts": "The blank only adds HfO₂ to HfO₂, which should shift nothing, yet its vacuum step lies 0.41 ± 0.05 V from that of the stack with no layer, for an unknown cause. So the zero of these shifts is unsure by about that much, and those from the blank were mostly more negative than the measured ones.", "threshold_shift_of_all_cells_V": {"mean": -0.994, "standard_error": 0.062, "cells": 125, "mean_from_the_stack_with_no_layer": -0.578}, "r2SCAN": {"vacuum_step_hafnia_less_silica_eV": -0.581, "slab_gap_eV": 2.861, "highest_filled_state_shares": {"O": 0.95, "Si": 0.0, "Hf": 0.05, "Po": 0.0}, "lowest_empty_state_shares": {"O": 0.45, "Si": 0.0, "Hf": 0.01, "Po": 0.53}, "threshold_shift_V": -1.279, "largest_force_left_eV_per_angstrom": 0.368, "dopants": {"Po": {"effective_coordination_number": 3.86, "oxygen_bond_angstrom": 2.095, "share_of_its_oxygens_on_Si": 0.11, "share_of_its_oxygens_on_Hf": 0.63}}, "Si_O_Si_bridges": 46, "oxygens_on_one_Si": 4, "O_O_bonds": 0}, "structure_from_the_learned_potentials": {"cell_angstrom": [10.5, 10.5, 31.0], "elements": "O Si O O O O Si O O O Si O O Si O O Si Si Si O O Si O O O Si Si O Si O O O Si O O Si Si O O Si O Si O Si O O O O Si Si O O Si O O Si O O Si O O O O O O O Si O O O Si O O O Hf O O O O O Hf O O Hf O O Hf O O O Hf O O O Hf O O O Hf O Hf O O O O O O O O O O O Hf O O Hf Hf Hf O O Hf O O Hf Hf Hf Hf Hf Hf Hf O O O Hf Hf Hf O O O O O O Hf O O Po O O Po O Po Po O O O O Po O Po Po O O O O O Po O O O O O O O Po Po O Po O Po O", "tags": "010010001011001101110100101100110100100110001000000100100001011101101111112212221112112212212112212111222112122222112122222121222111111121111212111111111111111111111111111111111111", "positions_angstrom": [[7.891, 5.193, 6.227], [9.351, 1.803, 10.264], [6.822, 0.282, 7.956], [1.609, 0.13, 7.907], [1.744, 2.092, 10.138], [0.536, 1.276, 5.785], [8.693, 3.921, 6.891], [8.406, 7.182, 7.928], [2.136, 6.936, 12.394], [0.491, 7.145, 7.82], [8.912, 4.67, 9.992], [7.825, 1.773, 9.766], [2.058, 3.404, 5.277], [9.74, 7.282, 8.866], [5.266, 8.784, 19.358], [7.084, 8.839, 9.743], [4.563, 2.6, 8.165], [2.333, 8.103, 11.321], [4.177, 4.097, 12.888], [7.391, 4.854, 10.446], [5.439, 8.671, 7.66], [9.945, 9.407, 10.945], [3.94, 5.146, 5.138], [1.858, 6.798, 5.547], [4.666, 2.979, 13.95], [4.308, 0.776, 5.836], [6.029, 5.611, 10.842], [8.05, 2.932, 14.285], [6.03, 9.64, 8.81], [7.02, 7.79, 5.754], [4.574, 1.054, 12.197], [2.931, 3.635, 11.924], [7.302, 1.797, 8.222], [9.77, 8.785, 9.462], [4.41, 7.724, 5.392], [0.564, 7.515, 6.224], [7.133, 8.469, 11.316], [9.622, 7.086, 5.596], [4.414, 2.258, 5.088], [2.784, 3.375, 10.334], [3.845, 5.22, 17.965], [1.221, 1.483, 8.709], [6.127, 2.892, 8.263], [3.434, 6.524, 5.874], [6.519, 7.0, 11.508], [3.928, 3.719, 7.211], [5.436, 10.142, 5.479], [4.317, 1.161, 7.428], [8.194, 6.815, 6.347], [3.628, 3.622, 5.622], [8.135, 2.38, 6.938], [5.342, 4.669, 11.94], [0.884, 2.815, 6.206], [3.536, 6.479, 7.484], [10.128, 1.414, 8.902], [1.424, 10.497, 6.285], [8.848, 4.271, 8.451], [2.868, 0.084, 5.549], [5.616, 8.594, 6.043], [9.602, 3.366, 10.772], [0.703, 9.109, 5.966], [9.718, 6.104, 10.016], [2.562, 4.808, 9.56], [4.907, 10.21, 9.823], [10.112, 3.799, 6.117], [4.096, 2.71, 9.681], [3.432, 6.146, 9.101], [1.507, 2.741, 7.722], [4.971, 5.911, 9.641], [8.706, 8.685, 11.802], [4.748, 10.182, 11.456], [3.504, 9.15, 11.788], [4.929, 10.244, 14.598], [10.141, 1.287, 18.653], [10.169, 0.565, 24.383], [8.421, 9.949, 24.096], [10.164, 6.071, 22.351], [6.669, 9.627, 25.908], [8.42, 7.226, 23.904], [8.417, 1.976, 23.896], [4.926, 7.15, 18.062], [10.219, 0.646, 22.21], [3.267, 8.47, 17.811], [4.918, 8.48, 25.485], [2.705, 0.202, 15.817], [6.586, 1.08, 22.105], [1.418, 8.482, 25.488], [1.418, 4.703, 24.098], [0.978, 9.035, 11.262], [4.918, 9.95, 24.093], [8.418, 3.227, 25.482], [3.092, 0.898, 22.408], [8.419, 4.701, 24.096], [10.258, 8.381, 21.199], [8.51, 7.167, 21.746], [3.17, 1.934, 25.852], [3.173, 7.186, 25.861], [7.895, 0.133, 14.93], [6.668, 5.814, 24.387], [3.438, 0.75, 18.13], [6.561, 10.157, 20.338], [3.01, 3.307, 21.479], [4.916, 4.702, 24.097], [6.665, 7.186, 25.856], [6.668, 1.935, 25.85], [3.274, 6.099, 22.264], [8.583, 6.313, 19.999], [4.915, 7.227, 23.901], [4.648, 0.339, 20.577], [4.916, 1.976, 23.896], [10.165, 1.933, 25.855], [1.418, 9.951, 24.095], [3.168, 0.565, 24.381], [1.415, 7.229, 23.906], [7.66, 3.072, 20.274], [8.642, 1.985, 21.716], [8.42, 8.479, 25.487], [10.316, 10.095, 20.093], [3.167, 9.628, 25.908], [1.415, 1.978, 23.898], [4.917, 3.227, 25.482], [10.17, 9.626, 25.912], [10.166, 7.184, 25.864], [3.074, 4.648, 19.853], [10.168, 5.817, 24.39], [1.36, 7.078, 21.665], [1.417, 3.229, 25.484], [6.67, 0.564, 24.38], [3.167, 5.817, 24.389], [1.619, 9.02, 16.629], [8.743, 9.051, 18.845], [6.877, 6.68, 17.97], [4.906, 3.106, 19.925], [4.686, 0.141, 16.733], [3.097, 9.743, 19.528], [4.627, 1.934, 21.744], [6.668, 4.375, 25.91], [10.237, 3.121, 21.554], [8.46, 0.484, 20.377], [2.049, 4.302, 15.882], [0.024, 10.381, 16.324], [10.168, 4.374, 25.912], [1.385, 2.045, 21.751], [3.166, 4.375, 25.912], [9.697, 0.516, 11.217], [9.924, 3.416, 14.603], [3.742, 5.275, 13.95], [5.018, 6.322, 16.05], [4.911, 7.313, 21.644], [9.906, 2.976, 16.587], [9.152, 8.342, 14.417], [8.808, 7.086, 18.153], [1.763, 3.338, 19.01], [1.634, 5.908, 20.134], [2.762, 7.423, 9.89], [6.356, 0.867, 18.5], [5.24, 7.947, 14.67], [5.732, 1.715, 16.038], [1.135, 2.089, 17.575], [4.042, 4.413, 15.977], [6.145, 9.505, 12.071], [7.198, 8.692, 21.49], [6.641, 6.138, 22.244], [2.871, 7.87, 15.206], [2.737, 8.472, 21.062], [8.613, 0.063, 16.924], [0.403, 7.566, 15.924], [1.065, 9.432, 13.982], [7.247, 7.615, 14.132], [8.412, 8.531, 16.41], [4.662, 6.148, 19.955], [9.952, 6.547, 13.737], [0.558, 1.815, 14.025], [6.257, 1.334, 14.06], [2.188, 0.511, 13.804], [1.606, 0.6, 20.338], [6.487, 2.919, 18.701], [5.526, 8.749, 16.562], [1.567, 6.477, 14.373], [1.098, 9.3, 18.63]]}, "structure_after_r2SCAN": {"cell_angstrom": [10.5, 10.5, 31.0], "elements": "O Si O O O O Si O O O Si O O Si O O Si Si Si O O Si O O O Si Si O Si O O O Si O O Si Si O O Si O Si O Si O O O O Si Si O O Si O O Si O O Si O O O O O O O Si O O O Si O O O Hf O O O O O Hf O O Hf O O Hf O O O Hf O O O Hf O O O Hf O Hf O O O O O O O O O O O Hf O O Hf Hf Hf O O Hf O O Hf Hf Hf Hf Hf Hf Hf O O O Hf Hf Hf O O O O O O Hf O O Po O O Po O Po Po O O O O Po O Po Po O O O O O Po O O O O O O O Po Po O Po O Po O", "tags": "010010001011001101110100101100110100100110001000000100100001011101101111112212221112112212212112212111222112122222112122222121222111111121111212111111111111111111111111111111111111", "positions_angstrom": [[7.891, 5.193, 6.227], [9.343, 1.803, 10.274], [6.822, 0.282, 7.956], [1.609, 0.13, 7.907], [1.752, 2.1, 10.129], [0.536, 1.276, 5.785], [8.693, 3.921, 6.891], [8.406, 7.182, 7.928], [1.966, 6.987, 12.361], [0.491, 7.145, 7.82], [8.873, 4.66, 9.997], [7.822, 1.769, 9.763], [2.058, 3.404, 5.277], [9.74, 7.282, 8.866], [4.701, 8.477, 19.636], [7.107, 8.858, 9.727], [4.563, 2.6, 8.165], [2.316, 8.092, 11.294], [4.077, 4.194, 12.936], [7.344, 4.798, 10.468], [5.439, 8.671, 7.66], [9.96, 9.413, 10.996], [3.94, 5.146, 5.138], [1.858, 6.798, 5.547], [4.598, 3.073, 13.98], [4.308, 0.776, 5.836], [6.019, 5.627, 10.873], [7.859, 2.574, 14.249], [6.03, 9.64, 8.81], [7.02, 7.79, 5.754], [4.574, 0.987, 12.273], [2.916, 3.649, 11.918], [7.302, 1.797, 8.222], [9.798, 8.759, 9.516], [4.41, 7.724, 5.392], [0.564, 7.515, 6.224], [7.16, 8.481, 11.289], [9.622, 7.086, 5.596], [4.414, 2.258, 5.088], [2.789, 3.381, 10.334], [3.38, 4.879, 18.1], [1.221, 1.483, 8.709], [6.127, 2.892, 8.263], [3.434, 6.524, 5.874], [6.607, 6.998, 11.492], [3.928, 3.719, 7.211], [5.436, 10.142, 5.479], [4.317, 1.161, 7.428], [8.194, 6.815, 6.347], [3.628, 3.622, 5.622], [8.135, 2.38, 6.938], [5.259, 4.817, 12.029], [0.884, 2.815, 6.206], [3.536, 6.479, 7.484], [10.13, 1.409, 8.917], [1.424, 10.497, 6.285], [8.848, 4.271, 8.451], [2.868, 0.084, 5.549], [5.616, 8.594, 6.043], [9.576, 3.365, 10.781], [0.703, 9.109, 5.966], [9.675, 6.101, 10.017], [2.58, 4.813, 9.549], [4.924, 10.203, 9.858], [10.112, 3.799, 6.117], [4.104, 2.712, 9.686], [3.44, 6.157, 9.099], [1.507, 2.741, 7.722], [4.978, 5.941, 9.657], [8.709, 8.678, 11.825], [4.756, 10.126, 11.492], [3.547, 9.06, 11.799], [4.427, 10.154, 14.719], [9.5, 1.011, 18.886], [9.578, 0.315, 24.64], [7.831, 9.698, 24.353], [9.574, 5.806, 22.592], [6.079, 9.376, 26.165], [7.829, 6.975, 24.161], [7.826, 1.725, 24.154], [4.372, 6.877, 18.34], [9.643, 0.375, 22.441], [2.663, 8.034, 18.141], [4.328, 8.229, 25.742], [2.149, 0.003, 15.995], [5.994, 0.819, 22.337], [0.827, 8.231, 25.746], [0.827, 4.452, 24.356], [1.04, 9.165, 11.252], [4.327, 9.7, 24.35], [7.827, 2.976, 25.74], [2.512, 0.636, 22.649], [7.828, 4.45, 24.353], [9.658, 8.092, 21.414], [7.914, 6.898, 22.016], [2.579, 1.684, 26.109], [2.582, 6.935, 26.118], [7.337, -0.128, 15.228], [6.078, 5.564, 24.644], [2.864, 0.355, 18.306], [6.006, 9.868, 20.571], [2.396, 3.027, 21.649], [4.325, 4.451, 24.354], [6.074, 6.936, 26.113], [6.077, 1.684, 26.107], [2.67, 5.827, 22.522], [7.892, 6.013, 20.269], [4.324, 6.976, 24.158], [4.083, 0.072, 20.796], [4.325, 1.725, 24.153], [9.574, 1.683, 26.112], [0.827, 9.7, 24.353], [2.577, 0.315, 24.638], [0.824, 6.978, 24.163], [7.06, 2.818, 20.534], [8.047, 1.732, 21.979], [7.829, 8.228, 25.744], [9.726, 9.843, 20.374], [2.576, 9.377, 26.166], [0.824, 1.728, 24.156], [4.326, 2.976, 25.739], [9.579, 9.375, 26.169], [9.575, 6.933, 26.122], [2.492, 4.343, 20.011], [9.577, 5.566, 24.647], [0.782, 6.773, 21.91], [0.826, 2.978, 25.742], [6.079, 0.313, 24.638], [2.576, 5.566, 24.646], [1.138, 8.768, 16.961], [8.063, 8.761, 19.12], [6.334, 6.398, 18.101], [4.325, 2.832, 20.148], [4.192, 0.052, 16.879], [2.558, 9.44, 19.816], [4.041, 1.659, 21.989], [6.077, 4.124, 26.167], [9.654, 2.84, 21.786], [7.874, 0.227, 20.64], [1.509, 4.754, 15.768], [-0.456, 10.14, 16.55], [9.577, 4.123, 26.169], [0.801, 1.771, 22.029], [2.576, 4.124, 26.169], [9.676, 0.522, 11.24], [9.657, 3.15, 14.713], [3.484, 5.302, 13.981], [4.365, 6.24, 16.25], [4.332, 7.008, 21.911], [9.57, 2.687, 16.671], [8.551, 8.083, 14.569], [8.231, 6.795, 18.474], [1.232, 3.132, 19.042], [1.08, 5.637, 20.346], [2.752, 7.442, 9.851], [5.793, 0.639, 18.664], [4.695, 7.877, 14.871], [5.108, 1.699, 16.202], [0.58, 1.66, 17.855], [3.455, 4.406, 16.017], [6.166, 9.478, 12.094], [6.566, 8.41, 21.755], [6.046, 5.851, 22.491], [2.45, 8.021, 15.256], [2.146, 8.202, 21.335], [8.116, -0.284, 17.131], [0.116, 7.311, 16.167], [0.356, 9.147, 13.934], [6.687, 7.338, 14.387], [8.063, 8.184, 16.611], [4.08, 5.859, 20.179], [9.409, 6.315, 14.045], [0.515, 1.665, 14.182], [5.808, 1.276, 14.222], [1.727, 0.038, 13.976], [1.034, 0.368, 20.546], [5.91, 2.674, 18.968], [4.97, 8.65, 16.78], [1.122, 6.572, 14.41], [0.505, 9.047, 18.896]]}, "run_times": ["melt and quench of 2 cells with the learned potential PET-MAD, 64 runs (180 atoms): 2,282 to 5,614 s each on 4 vCPUs (AMD EPYC, Intel Xeon).", "r²SCAN relaxation, 125 runs (180 atoms): 620 to 2,383 s each on 16 vCPUs (AMD EPYC, Intel Xeon).", "HSE06 single point, 4 runs (180 atoms): 995 to 1,113 s each on 16 vCPUs (AMD EPYC)."]}